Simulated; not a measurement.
{"step": "H in the N vacancy → the vacancy + H on a nearby anion, in a cell of charge +2", "site": "a vacancy of N", "place": "0.9 Å into the GaN from interface 2, the N face, (000-1), of GaN against Al₀.₂₅Ga₀.₇₅N", "stack": "Al₀.₂₅Ga₀.₇₅N on GaN(0001)", "series": ["the reactions of one N vacancy (at N3, a vacancy of N) in a stack of Al₀.₂₅Ga₀.₇₅N on GaN(0001), by the reagent"], "model": "The clean cell has 320 atoms and is 12.7 × 11.0 Å in the plane. It repeats 13 Å of GaN and 13 Å of Al₀.₂₅Ga₀.₇₅N, with no vacuum. The cell is a coherent (0001) superlattice of 13 Å of GaN and 13 Å of Al₀.₂₅Ga₀.₇₅N, with GaN's r²SCAN lattice constant in the plane (a = 3.184 Å). The Al₀.₂₅Ga₀.₇₅N is stretched by 0.7%. An alloy is ordered, so that each site's four neighbours have their sublattice's mean composition, and its band edges differ somewhat from a random one's. The stack has no carriers to screen its interfaces' polarisation charges, so each layer has a field, and there is no electron gas. It was built from the ideal lattices, and r²SCAN relaxed its atoms and its period.", "method": "Plane-wave PAW DFT in our DFT code, with waves that fade out about a cutoff of 510 eV and end at 561, the one k-point (¼, ¼, ¼) and 0.01 eV of Gaussian smearing. A model of springs sketched routes for this step, with its possible partners and the sides from which they meet. A learned potential followed those, and proposed 4 routes. The meta-GGA r²SCAN took a single point at each one's top, and relaxed the ends of each, with all atoms free in a fixed lattice. It ran a climbing-image nudged elastic band of five inner images on 3 of them, and the one with about the lowest top is given, with a preference for the named bonds and for low ends. The screened hybrid HSE06 then relaxed that route's ends and band again. The values in the double range-separated hybrid HISS are single points on HSE06's structures. A charge's periodic images are removed by this study's own solution of Komsa and Pasquarello's model for layered dielectrics. A band edge is the bulk's in the same functional, lined up by the potential in its layer. Every functional's start, top and end were solved with a search for lower electronic states. This is one step at one site of one model, and another mechanism can be lower. The energies have no vibrations, tunnelling or temperature.", "known_errors": "Against 10 measured activation energies of H₂'s reaction with dangling bonds and of the H's loss, with zero-point terms, HSE06 was 0.35 eV off on average (16% of their size). That missed our marks, but beat predicting no change between like cases. The others' mean misses were: HISS 0.36 eV (17%), r²SCAN 0.39 eV (18%). At the Si and Ge of a channel, its barriers counted from H₂ in the gas were on average 0.33 eV too low (21%), and its energies to free an H atom 0.48 eV too high (18%). Some of the measured barriers count from H₂ dissolved in the oxide, which could move that first error by 0.1 eV (6%) either way. Those are all in Si, SiGe, SiC or SiO₂, and no other material's, passivant's or step's energy was checked. In 162 cases drawn at random, a wider search from another seed found a top over 0.1 eV lower in r²SCAN for 11, by up to 1.05 eV (65% of its barrier). In 124 cases, VASP's r²SCAN barrier on the same structures differed by 0.01 eV on average (0.9%).", "conventions": "The reaction energy is the end's less the start's. Each is this route's own local minimum, with the reactants or the products side by side, and their lowest form can lie well under it. Atoms keep their numbers in the clean stack, but for added ones and the site's own H, which follow those, and z runs across the layers. Each near atom is given in one periodic image, so a bond may cross the cell's edge. An IAO charge is an atom's charge in our DFT code's intrinsic atomic orbitals. This thin cell's gap is wider than the bulk's, so it can hold a carrier on atoms that it would leave in a thick layer.", "bonds_in_HSE06": {"broken": ["Ga287–N303"], "formed": ["N259–Al307", "N303–H321"]}, "barrier_eV": {"HSE06": 2.29, "HISS": 2.57, "r²SCAN": 2.21}, "reverse_barrier_eV": {"HSE06": 0.89, "HISS": 1.0, "r²SCAN": 0.76}, "reaction_energy_eV": {"HSE06": 1.4, "HISS": 1.56, "r²SCAN": 1.45}, "agreement_of_the_functionals": {"spread_of_the_barrier": "0.36 eV, or 16% of HSE06's barrier", "all_give_the_reaction_energy_one_sign": true}, "paths": {"HSE06": {"distance_along_it_angstrom": [0.0, 0.45, 0.9, 1.48, 1.93, 2.41, 2.85], "uncorrected_energy_eV": [0.0, 0.05, 0.35, 1.38, 2.3, 1.55, 1.43], "lengths_angstrom": {"N259–Al307": [2.71, 2.92, 2.85, 2.71, 2.67, 2.55, 2.13], "Ga287–N303": [2.01, 2.0, 1.97, 1.99, 2.19, 2.4, 2.39], "N303–H321": [3.28, 2.93, 2.55, 2.0, 1.46, 1.05, 1.04], "Al307–H321": [2.58, 2.13, 1.93, 1.85, 1.82, 1.94, 2.02]}}, "r²SCAN": {"distance_along_it_angstrom": [0.0, 0.45, 0.97, 1.48, 1.95, 2.37, 2.88], "uncorrected_energy_eV": [0.0, 0.04, 0.39, 1.32, 2.21, 1.64, 1.47], "lengths_angstrom": {"N259–Al307": [2.73, 2.94, 2.86, 2.74, 2.7, 2.62, 2.12], "Ga287–N303": [2.01, 2.0, 1.97, 1.99, 2.19, 2.38, 2.38], "N303–H321": [3.28, 2.93, 2.5, 2.02, 1.45, 1.06, 1.04], "Al307–H321": [2.56, 2.12, 1.9, 1.84, 1.81, 1.91, 2.03]}}}, "hydrogen's_vibrations_in_r²SCAN": {"moving_atoms_with_all_others_held": ["H321"], "harmonic_modes_per_cm": {"start": [671, 680, 741], "top": ["1256i", 812, 1455], "end": [749, 1034, 2965]}, "zero_point_energy_to_add_eV": {"barrier": {"H": 0.011, "D": 0.008}, "reverse_barrier": {"H": -0.154, "D": -0.109}, "reaction_energy": {"H": 0.165, "D": 0.116}}}, "rates": {"about": "Estimates as (kT/h) exp(−barrier/kT), with any zero-point term above, and with no entropy or tunnelling. They are for atoms that already lie as at that end, so the supply of a reactant isn't in them. A barrier under 0.15 eV has none, nor has a path with no top between its ends, or an end that is held or that lies over a dip. The isotope ratio is from the harmonic partition functions of the modes above. An error of 0.1 eV is a factor of 18 at 125 °C, and of 6 at 400 °C.", "forward at 125 °C": {"log10_per_second": {"HSE06": -16.2, "HISS": -19.8, "r²SCAN": -15.2}, "spread_in_decades": 4.6, "rate_over_that_with_D_for_every_moving_H": 1.1}, "forward at 400 °C": {"log10_per_second": {"HSE06": -4.1, "HISS": -6.2, "r²SCAN": -3.5}, "spread_in_decades": 2.7, "rate_over_that_with_D_for_every_moving_H": 1.3}, "reverse at 125 °C": {"log10_per_second": {"HSE06": 3.6, "HISS": 2.2, "r²SCAN": 5.2}, "spread_in_decades": 3.0, "rate_over_that_with_D_for_every_moving_H": 3.9}, "reverse at 400 °C": {"log10_per_second": {"HSE06": 7.6, "HISS": 6.8, "r²SCAN": 8.6}, "spread_in_decades": 1.8, "rate_over_that_with_D_for_every_moving_H": 2.3}}, "electrons_in_HSE06": {"gap of GaN, eV": 3.21, "start": {"iao_charges": {"H321": -0.17, "Al307": 1.11, "Ga31": 0.83, "Ga27": 0.82, "Ga23": 0.83, "N303": -0.92}, "localised orbitals over the valence edge of GaN": [{"eV": 3.27, "spin": "both", "filling": 0.0, "largest_shares": {"H321": 0.12, "Ga23": 0.1, "Ga27": 0.07, "N14": 0.04}}]}, "top": {"iao_charges": {"H321": 0.12, "Al307": 1.08, "Ga31": 0.59, "Ga27": 0.77, "Ga23": 0.77, "N303": -0.87}, "localised orbitals over the valence edge of GaN": [{"eV": -0.32, "spin": "both", "filling": 1.0, "largest_shares": {"H321": 0.16, "N303": 0.12, "Ga31": 0.09, "Ga23": 0.06}}, {"eV": 2.46, "spin": "both", "filling": 0.0, "largest_shares": {"H321": 0.17, "Ga23": 0.14, "Ga27": 0.14, "N303": 0.1}}]}, "end": {"iao_charges": {"H321": 0.28, "Al307": 1.12, "Ga31": 0.61, "Ga27": 0.66, "Ga23": 0.66, "N303": -0.88}, "localised orbitals over the valence edge of GaN": [{"eV": -0.18, "spin": "both", "filling": 1.0, "largest_shares": {"Ga27": 0.13, "Ga23": 0.13, "Ga31": 0.12, "H321": 0.05}}, {"eV": 3.42, "spin": "both", "filling": 0.0, "largest_shares": {"Ga23": 0.09, "Ga27": 0.05, "Ga31": 0.05, "H321": 0.03}}]}}, "ends_in_HSE06": {"start": [{"atom": "H321", "bonds_angstrom": {}}, {"atom": "Al307", "bonds_angstrom": {"N303": 1.826, "N295": 1.826, "N299": 1.827}, "bond_angles_degrees": [119.3, 119.3, 119.3]}, {"atom": "Ga31", "bonds_angstrom": {"N12": 1.892, "N6": 1.893, "N47": 1.897}, "bond_angles_degrees": [114.2, 114.3, 114.8]}, {"atom": "Ga27", "bonds_angstrom": {"N16": 1.893, "N7": 1.893, "N43": 1.897}, "bond_angles_degrees": [114.1, 114.2, 114.5]}, {"atom": "Ga23", "bonds_angstrom": {"N11": 1.891, "N14": 1.893, "N39": 1.896}, "bond_angles_degrees": [114.3, 114.4, 114.9]}, {"atom": "N303", "bonds_angstrom": {"Al307": 1.826, "Ga310": 1.957, "Ga316": 1.959, "Ga287": 2.01}, "bond_angles_degrees": [96.7, 106.8, 106.8, 110.5, 117.0, 117.0]}], "end": [{"atom": "H321", "bonds_angstrom": {"N303": 1.038}}, {"atom": "Al307", "bonds_angstrom": {"N295": 1.826, "N299": 1.826, "N303": 1.903, "N259": 2.13}, "bond_angles_degrees": [97.5, 97.5, 101.1, 115.0, 115.0, 123.4]}, {"atom": "Ga31", "bonds_angstrom": {"N47": 1.913, "N12": 1.965, "N6": 1.965}, "bond_angles_degrees": [106.6, 110.6, 110.6]}, {"atom": "Ga27", "bonds_angstrom": {"N43": 1.942, "N16": 1.951, "N7": 1.952}, "bond_angles_degrees": [107.0, 109.0, 109.1]}, {"atom": "Ga23", "bonds_angstrom": {"N39": 1.942, "N14": 1.95, "N11": 1.952}, "bond_angles_degrees": [107.3, 109.1, 109.1]}, {"atom": "N303", "bonds_angstrom": {"H321": 1.038, "Al307": 1.903, "Ga310": 2.035, "Ga316": 2.036}, "bond_angles_degrees": [81.0, 88.1, 88.1, 111.1, 123.5, 123.6]}]}, "near_atoms_in_HSE06_angstrom": {"start": {"H321": [-0.98, 0.58, 1.26], "N303": [0.59, -0.34, -1.47], "Al307": [-0.98, 0.57, -1.32], "Ga31": [0.76, -0.44, 1.8], "Ga310": [0.6, -2.21, -0.88], "Ga316": [2.21, 0.58, -0.88], "N6": [0.59, -2.18, 1.09], "N12": [2.19, 0.58, 1.09], "N295": [-2.56, -0.34, -1.47], "N299": [-0.98, 2.39, -1.47], "Ga27": [-0.98, 2.57, 1.8], "Ga23": [-2.73, -0.44, 1.8], "N16": [0.61, 3.31, 1.09], "N14": [-2.56, -2.18, 1.09], "Ga287": [0.65, -0.37, -3.48], "N290": [-0.98, -3.11, -1.52], "N292": [2.2, 2.41, -1.52], "N47": [0.6, -0.35, 3.69], "N259": [-0.98, 0.57, -4.02], "N11": [-4.16, 0.58, 1.09], "N7": [-2.58, 3.31, 1.09], "Ga283": [-0.98, 2.45, -3.48], "Ga279": [-2.62, -0.37, -3.48], "Ga51": [-0.98, 0.57, 4.34], "N39": [-2.57, -0.35, 3.69], "N43": [-0.98, 2.4, 3.69], "N268": [2.21, 0.61, -4.02], "N262": [0.58, -2.22, -4.02]}, "top, those over 0.1 Å from the start": {"H321": [0.0, 0.0, 0.0], "N303": [0.54, -0.31, -1.32], "Al307": [-1.08, 0.62, -1.33], "Ga31": [0.64, -0.37, 1.75]}, "end, those over 0.1 Å from the start": {"H321": [0.21, -0.12, -0.36], "N303": [0.54, -0.31, -1.32], "Al307": [-1.06, 0.61, -1.75], "Ga31": [0.58, -0.33, 1.82], "Ga27": [-0.98, 2.33, 1.76], "Ga23": [-2.51, -0.32, 1.76], "Ga287": [0.67, -0.39, -3.7], "N259": [-1.0, 0.58, -3.88], "Ga283": [-0.99, 2.58, -3.51], "Ga279": [-2.73, -0.44, -3.51]}}, "other_routes_in_r²SCAN": ["It came to the given one's energies again.", "It came to the given one's energies again."], "run_times": ["r²SCAN relaxation in our DFT code (320 atoms): 90 s on 16 vCPUs (AMD EPYC).", "r²SCAN single point with a search for lower states in our DFT code, 4 runs (320 atoms): 120 to 293 s each on 32 vCPUs (AMD EPYC, Intel Xeon).", "sketches of the reaction's routes from a model of springs: 4 s on 2 vCPUs (Intel Xeon).", "searches for saddles and their ends with a learned potential, and not DFT (320 atoms): 87 s on one shared H100.", "r²SCAN single point in our DFT code, 4 runs (320 atoms): 86 to 256 s each on 16 vCPUs (AMD EPYC, Intel Xeon).", "r²SCAN relaxation of a reaction's end in our DFT code, 8 runs (320 atoms): 154 to 479 s each on 16 vCPUs (AMD EPYC, Intel Xeon).", "r²SCAN elastic band in our DFT code, 3 runs (320 atoms): 617 to 744 s each on 32 vCPUs (AMD EPYC, Intel Xeon).", "HSE06 relaxation in our DFT code (320 atoms): 226 s on 32 vCPUs (AMD EPYC).", "HSE06 single point with a search for lower states in our DFT code (320 atoms): 52 s on one H200.", "HSE06 relaxation of a reaction's end in our DFT code, 2 runs (320 atoms): 240 to 340 s each on 32 vCPUs (AMD EPYC).", "HSE06 elastic band in our DFT code (320 atoms): 123 s on one H100.", "HSE06 single point with a search for lower states in our DFT code, 3 runs (320 atoms): 52 to 59 s each on one H100.", "HISS single point with a search for lower states in our DFT code, 3 runs (320 atoms): 66 to 77 s each on one H100.", "HISS single point with a search for lower states in our DFT code (320 atoms): 78 s on one H200.", "r²SCAN displacements of hydrogen in our DFT code, 3 runs (320 atoms): 529 to 1,295 s each on 16 vCPUs (Intel Xeon, Intel Xeon 6975P-C)."]}